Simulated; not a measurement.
{"formula": "Mn4Ni5Si3", "space_group": "Amm2", "property": "relaxed structure and formation energy", "method": {"name": "r²SCAN", "program": "dft", "known_error": "On magnetic metals in our tests, it missed measured formation enthalpies by 0.08 eV per atom and volumes by 2% on average. Its competing phases and elements may have used any of our builds. Put on one zero, their energies agreed within 0.13 meV per atom in nine of ten, but about one magnetic run in fifty ended in another state."}, "notes": ["A learned potential took the relaxation's first steps, and DFT finished it. No distortion of lower symmetry was looked for, except any that an order of spins or orbitals brings, so the crystal may be unstable against one.", "The hull is built from a list of measured and predicted phases of these elements, in the same method. Most of those were relaxed by a learned potential and then loosely by DFT, which in a few left the potential's cell as it was.", "In our tests the cohesive energies of 22 transition metals missed by 0.4 eV per atom on average, and a compound carries its elements' errors in proportion.", "The states at the Fermi level are averaged over about 0.1 eV.", "A label such as Mn1 counts that element's sites, in the structure's order.", "The formation energy is relative to antiferromagnetic δ-Mn (lower in r²SCAN than its usual form), ferromagnetic fcc Ni and diamond Si.", "Our list of phases has no other structure of this formula, so none was compared.", "The relaxed crystal is itself among the listed phases, one from the Materials Project.", "r²SCAN can give a metal moments that are too large, or that the real one lacks, and can choose the wrong order.", "r²SCAN's large moments on Mn made several metals' volumes over 5% too large in our tests."], "caution": "Some of these results are doubtful; see the notes after them.", "values": {"formation_energy_eV_per_atom": -0.453, "energy_above_hull_meV_per_atom": 37, "cohesive_energy_eV_per_atom": 4.63, "band_gap_eV": 0.0, "states_at_fermi_level_per_eV_per_atom": 0.48, "unenhanced_sommerfeld_coefficient_mJ_per_K2_per_mol_of_atoms": 1.13, "density_g_per_cm3": 6.88, "volume_Å3_per_atom": 12.01, "magnetic_order": "antiferromagnetic", "kind_of_order_is_decided_in_this_method": true, "net_moment_μB_per_formula_unit": 0.0, "dimensions_of_bonding": 3, "is_polar": true, "nearest_neighbours_Å": {"Ni–Si": 2.25, "Mn–Ni": 2.65, "Mn–Si": 2.67}, "neighbours": {"Mn1": "4 Si (1 at 2.67, 2 at 2.74 and 1 at 2.83 Å), 4 Mn (1 at 2.68, 1 at 2.86 and 2 at 2.92 Å) and 8 Ni at 2.69 to 2.76 Å", "Mn2": "7 Ni (1 at 2.65, 4 at 2.68 and 2 at 2.80 Å), 5 Si (1 at 2.69, 2 at 2.77 and 2 at 2.82 Å) and 4 Mn (1 at 2.81, 1 at 2.86 and 2 at 2.92 Å)", "Ni1 and Ni2": "2 Si at 2.25 to 2.29 Å, 4 Ni at 2.29 to 2.43 Å and 6 Mn at 2.65 to 2.74 Å [icosahedron]", "Ni3": "4 Si (1 at 2.29, 2 at 2.32 and 1 at 2.42 Å), 2 Ni at 2.38 and 2.39 Å and 6 Mn (2 at 2.68, 2 at 2.76 and 2 at 2.80 Å) [icosahedron]", "Si1": "4 Ni (2 at 2.29 and 2 at 2.42 Å), 2 Si at 2.48 Å and 6 Mn (2 at 2.67 and 4 at 2.77 Å) [icosahedron]", "Si2": "5 Ni (1 at 2.25, 2 at 2.29 and 2 at 2.32 Å), 1 Si at 2.48 Å and 6 Mn at 2.69 to 2.83 Å [icosahedron]"}, "lowest_mixture_of_other_formulas": [{"formula": "Mn6Ni16Si7", "space_group": "Fm-3m", "share_of_atoms": 0.382, "formation_energy_eV_per_atom": -0.518, "structure_is_from": "the Materials Project"}, {"formula": "MnNiSi", "space_group": "Pnma", "share_of_atoms": 0.329, "formation_energy_eV_per_atom": -0.529, "structure_is_from": "the Materials Project"}, {"formula": "Mn3Ni2Si", "space_group": "Fd-3m", "share_of_atoms": 0.289, "formation_energy_eV_per_atom": -0.409, "structure_is_from": "the Materials Project"}], "energy_above_that_mixture_meV_per_atom": 37}, "structure": {"cell": {"a": 7.441, "b": 4.769, "c": 8.123}, "sites": [["Mn", "4c", 0.1799, 0, 0], ["Mn", "4c", 0.3111, 0, 0.3312], ["Ni", "2a", 0, 0, 0.4895], ["Ni", "4d", 0, 0.2456, 0.2476], ["Ni", "4e", 0.5, 0.2494, 0.0908], ["Si", "2b", 0.5, 0, 0.8503], ["Si", "4c", 0.2418, 0, 0.6565]], "relaxed_in": "r²SCAN", "before_relaxation": {"source": "a calculated one from the Alexandria database", "space_group": "Amm2", "cell": {"a": 7.507, "b": 4.74, "c": 8.155}, "sites": [["Mn", "4c", 0.1842, 0, 0], ["Mn", "4c", 0.3104, 0, 0.3351], ["Ni", "2a", 0, 0, 0.4919], ["Ni", "4d", 0, 0.2459, 0.2486], ["Ni", "4e", 0.5, 0.2489, 0.0936], ["Si", "2b", 0.5, 0, 0.8535], ["Si", "4c", 0.2427, 0, 0.6575]]}}, "notes_on_the_results": {"notes": ["In its magnetic order, a distortion strains the crystal by up to 0.6% and shifts atoms by up to 0.03 Å, which is averaged out in the structure that is given."]}, "run_times": {"relaxation_and_ground_state": ["The learned potential PET-OMat, first guess at the structure, which DFT may not use (12 atoms): 12 s on 4 vCPUs (AMD EPYC).", "r²SCAN single point, 4 runs (12 atoms, spin-polarised): from 22 s (75 k-points) to 47 s (288 k-points, light settings) on 4 vCPUs, summing to 2.1 min.", "r²SCAN single point, 29 runs (spin-polarised): from 8 s (12 atoms, 336 k-points, light settings) to 99 s (24 atoms, 192 k-points, light settings) on 16 vCPUs, summing to 18 min.", "r²SCAN relaxation, 3 runs (spin-polarised): from 22 s (12 atoms, 288 k-points, 6 steps) to 1.7 min (24 atoms, 144 k-points, 5 steps) on 16 vCPUs, summing to 2.6 min.", "r²SCAN single point with band energies (24 atoms, 378 k-points, bands at 227 k-points, spin-polarised): 2.7 min on 16 vCPUs (AMD EPYC).", "Together these used 6.2 vCPU-hours."]}}